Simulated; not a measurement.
{"formula": "Ba13Sr2", "space_group": "P-1", "property": "Bader charges", "method": {"name": "r²SCAN, with Bader's analysis of the density", "program": "our DFT code", "known_error": "In our tests on over 100 crystals, our DFT code's and VASP's mean charges of an element differed by 0.01 e in the median, and by about 0.3 e at most, in perchlorates, where our DFT code's match a calculation with all the electrons."}, "notes": ["Sites are numbered by element in the order of the structure's list, and are given only where an element's atoms differ by 0.05 e or more.", "A Bader charge is not an oxidation state: in a salt it's usually smaller, and in an alloy it also counts how the atoms share the space.", "Our own script averages the atoms' charges, and gives any maximum of the density on a bond between two like atoms of a non-metal or metalloid to those atoms.", "Electrons between the atoms, as in an electride, count as an atom's unless the density has a maximum there."], "caution": "The crystal's structure or ground state is in some doubt; see the notes after the results.", "structure": {"cell": {"a": 8.248, "b": 11.335, "c": 11.444, "alpha": 67.07, "beta": 81.78, "gamma": 83.71}, "sites": [["Ba", "1a", 0, 0, 0], ["Ba", "2i", 0.1331, 0.7959, 0.4686], ["Ba", "2i", 0.1994, 0.2013, 0.1993], ["Ba", "2i", 0.2649, 0.5977, 0.933], ["Ba", "2i", 0.3336, 0.0023, 0.6646], ["Ba", "2i", 0.3935, 0.4037, 0.3992], ["Ba", "2i", 0.4664, 0.7996, 0.1342], ["Sr", "2i", 0.068, 0.3989, 0.733]], "relaxed_in": "r²SCAN", "starting_structure": "a calculated one from the Alexandria database"}, "values": {"mean_charges_e": {"Ba": 0.08, "Sr": -0.52}, "charges_of_unlike_sites_e": {"Ba1": 0.12, "Ba2": 0.14, "Ba3": 0.03, "Ba4": 0.14, "Ba5": -0.03, "Ba6": 0.13, "Ba7": 0.05}, "mean_basin_volumes_Å3": {"Ba": 63.6, "Sr": 73.7}}, "ground_state": {"method": "r²SCAN", "program": "our DFT code", "energy_above_hull_meV_per_atom": 0, "magnetic_order": "ferromagnetic", "kind_of_order_is_decided_in_this_method": false}, "notes_on_the_results": {"notes": ["The remaining notes are on the crystal's structure and ground state.", "The magnetic order is undecided, since a rougher run with opposed spins, which are slight within the atomic spheres, ended near or below parallel spins and wasn't followed up. DFT often gives a metal weak moments that the real one lacks, so this one's may not be real."]}, "run_times": {"this_property": ["Our DFT code, r²SCAN single point with Bader charges, 2 runs (15 atoms, 96 k-points, spin-polarised): 9.6 to 48 min each on 16 vCPUs (AMD EPYC).", "Our DFT code, r²SCAN single point with Bader charges, with its SCF unconverged (15 atoms, 96 k-points, spin-polarised): 12 min on 16 vCPUs (AMD EPYC).", "Together these used 19 vCPU-hours."]}}